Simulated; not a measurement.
{"formula": "LaRuGe2Si", "space_group": "I4mm", "property": "electric field gradients and quadrupole couplings", "method": {"name": "r²SCAN", "program": "dft", "known_error": "In our tests on 74 crystals, 83 quadrupole couplings of various elements lay typically 10% from the measured ones, and within 25% four times in five, though small ones can be far off."}, "notes": ["The gradients are for atoms at rest. Vzz is the tensor's principal value of largest size. A coupling is the size of eQVzz/h, for the isotope's tabulated quadrupole moment Q (Stone, IAEA, INDC(NDS)-0833, 2021)."], "caution": "Some of these results are doubtful; see the notes after them.", "structure": {"cell": {"a": 4.405, "c": 9.967}, "sites": [["La", "2a", 0, 0, 0], ["Ru", "2a", 0, 0, 0.3471], ["Ge", "4b", 0, 0.5, 0.2394], ["Si", "2a", 0, 0, 0.577]], "relaxed_in": "r²SCAN", "starting_structure": "a calculated one from the Open Quantum Materials Database"}, "values": {"sites": {"La": {"Vzz_1e21_V_per_m2": 2.8, "asymmetry": 0.0, "Vzz_axis": "along c (towards a neighbouring Ru)", "isotope": "139La", "quadrupole_coupling_size_MHz": 13.9, "highest_NQR_line_MHz": 2.98}, "Ru": {"Vzz_1e21_V_per_m2": -1.8, "asymmetry": 0.0, "isotope": "101Ru", "quadrupole_coupling_size_MHz": 20.0, "highest_NQR_line_MHz": 6.0}, "Ge": {"Vzz_1e21_V_per_m2": 17.8, "asymmetry": 0.13, "isotope": "73Ge", "quadrupole_coupling_size_MHz": 84.4, "highest_NQR_line_MHz": 14.0}, "Si": {"Vzz_1e21_V_per_m2": -3.97, "asymmetry": 0.0}}}, "ground_state": {"method": "r²SCAN", "program": "dft", "energy_above_hull_meV_per_atom": 66, "magnetic_order": "none"}, "notes_on_the_results": {"notes": ["At Ru, Ge and Si, a coarser mesh of k-points may change the gradient by up to a quarter, or by 0.04 × 10²¹ V/m² where it is small."]}, "run_times": {"this_property": ["r²SCAN single point with electric field gradients, 2 runs (5 atoms): 26 s (2,025 k-points) and 45 s (4,500 k-points) on 4 vCPUs (AMD EPYC)."]}}